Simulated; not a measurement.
{"formula": "CuPtSe3", "space_group": "C2/m", "property": "Bader charges", "method": {"name": "r²SCAN, with Bader's analysis of the density", "program": "our DFT code", "known_error": "In our tests on over 100 crystals, our DFT code's and VASP's mean charges of an element differed by 0.01 e in the median, and by about 0.3 e at most, in perchlorates, where our DFT code's match a calculation with all the electrons."}, "notes": ["Sites are numbered by element in the order of the structure's list, and are given only where an element's atoms differ by 0.05 e or more.", "A Bader charge is not an oxidation state: in a salt it's usually smaller, and in an alloy it also counts how the atoms share the space.", "Our own script averages the atoms' charges, and gives any maximum of the density on a bond between two like atoms of a non-metal or metalloid to those atoms.", "Electrons between the atoms, as in an electride, count as an atom's unless the density has a maximum there.", "The values leave out spin–orbit coupling."], "values": {"mean_charges_e": {"Cu": 0.46, "Pt": 0.17, "Se": -0.21}, "charges_of_unlike_sites_e": {"Se1": -0.26, "Se2": -0.18}, "mean_basin_volumes_Å3": {"Cu": 14.4, "Pt": 17.6, "Se": 23.1}}, "structure": {"cell": {"a": 6.398, "b": 11.315, "c": 6.044, "beta": 112.09}, "sites": [["Cu", "4i", 0.1337, 0, 0.3202], ["Pt", "4g", 0, 0.3341, 0], ["Se", "4i", 0.2628, 0, 0.7557], ["Se", "8j", 0.2307, 0.3162, 0.7454]], "relaxed_in": "r²SCAN", "starting_structure": "a calculated one from the Alexandria database"}, "ground_state": {"method": "r²SCAN", "program": "our DFT code", "energy_above_hull_meV_per_atom": 69, "magnetic_order": "none"}, "run_times": {"this_property": ["Our DFT code, r²SCAN single point with Bader charges (10 atoms, 8×8×8 k-mesh): 21 s on 16 vCPUs (AMD EPYC)."]}}